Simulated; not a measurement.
{"formula": "K6BaO4", "space_group": "P6_3mc", "property": "electric field gradients and quadrupole couplings", "method": {"name": "r²SCAN", "program": "dft", "known_error": "In our tests on 74 crystals, 83 quadrupole couplings of various elements lay typically 10% from the measured ones, and within 25% four times in five, though small ones can be far off."}, "notes": ["The gradients are for atoms at rest. Vzz is the tensor's principal value of largest size. A coupling is the size of eQVzz/h, for the isotope's tabulated quadrupole moment Q (Stone, IAEA, INDC(NDS)-0833, 2021). A site's number counts its element's sites in the structure's order.", "The remaining notes are on the crystal's structure and ground state.", "The gap in r²SCAN is typically 20 to 30% too narrow, by our tests."], "caution": "Some of these results are doubtful; see the notes after them.", "values": {"sites": {"K1": {"Vzz_1e21_V_per_m2": 4.33, "asymmetry": 0.87, "Vzz_axis": "at 81° to its shortest bond (to O)", "isotope": "39K", "quadrupole_coupling_size_MHz": 6.32, "highest_NQR_line_MHz": 3.54}, "K2": {"Vzz_1e21_V_per_m2": 1.39, "asymmetry": 0.89, "Vzz_axis": "at 69° to its shortest bond (to O)", "isotope": "39K", "quadrupole_coupling_size_MHz": 2.02, "highest_NQR_line_MHz": 1.14}, "Ba": {"Vzz_1e21_V_per_m2": 0.71, "asymmetry": 0.0, "isotope": "137Ba", "quadrupole_coupling_size_MHz": 4.03, "highest_NQR_line_MHz": 2.01}, "O1": {"Vzz_1e21_V_per_m2": -3.28, "asymmetry": 0.0, "isotope": "17O", "quadrupole_coupling_size_MHz": 2.03, "highest_NQR_line_MHz": 0.61}, "O2": {"Vzz_1e21_V_per_m2": -2.54, "asymmetry": 0.06, "isotope": "17O", "quadrupole_coupling_size_MHz": 1.57, "highest_NQR_line_MHz": 0.47}}}, "structure": {"cell": {"a": 9.074, "c": 6.768}, "sites": [["K", "6c", 0.1358, 0.8642, 0], ["K", "6c", 0.461, 0.539, 0.3282], ["Ba", "2b", "1/3", "2/3", 0.7287], ["O", "2b", "1/3", "2/3", 0.0926], ["O", "6c", 0.1833, 0.8167, 0.6028]], "relaxed_in": "r²SCAN", "starting_structure": "a guess, made by putting other elements into another crystal's structure, and relaxing or resizing it with learned potentials"}, "ground_state": {"method": "r²SCAN", "program": "dft", "energy_above_hull_meV_per_atom": 32, "magnetic_order": "none"}, "notes_on_the_results": {"notes": ["Where the asymmetry is near 1, Vzz's sign and axis say little.", "The remaining notes are on the crystal's structure and ground state.", "Another structure of this formula, one built by analogy in space group P4_2/nmc, lies 32 meV per atom below the crystal."]}, "run_times": {"this_property": ["r²SCAN single point with electric field gradients (22 atoms, 96 k-points): 56 s on 4 vCPUs (Intel Xeon)."]}}